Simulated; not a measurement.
{"formula": "La2NiSn3", "space_group": "Pmm2", "property": "Mössbauer parameters", "of": {"nucleus": "119Sn"}, "method": {"name": "r²SCAN", "program": "dft", "known_error": "In our tests its isomer shifts missed 27 measured ones by 0.12 mm/s on average, and its splittings were typically a quarter off, and too large for tin(II)."}, "notes": ["The parameters are for atoms at rest. Velocities are for the γ ray of 23.87 keV. The splitting has the sign of eQVzz, for the excited level's tabulated quadrupole moment Q of −132 mb (Stone, IAEA, INDC(NDS)-0833, 2021). A site's number counts its element's sites in the structure's order.", "The isomer shift is against CaSnO₃ or SnO₂, from the density at the nucleus by a straight line that is fitted to the measured shifts of 27 sites. How well it ranks similar crystals hasn't been tested.", "Spin–orbit coupling is left out, which can move the gradients at and beside Sn. In our tests it moved some heavy elements' by next to nothing, and Bi's in Bi₂Se₃ by over half.", "Where the asymmetry is near 1, the signs and Vzz's axis say little."], "structure": {"cell": {"a": 4.483, "b": 4.618, "c": 7.866}, "sites": [["La", "1a", 0, 0, 0], ["La", "1b", 0, 0.5, 0.483], ["Ni", "1c", 0.5, 0, 0.2919], ["Sn", "1c", 0.5, 0, 0.6079], ["Sn", "1d", 0.5, 0.5, 0.1784], ["Sn", "1d", 0.5, 0.5, 0.8184]], "relaxed_in": "r²SCAN", "starting_structure": "a calculated one from the Alexandria database"}, "values": {"sites": {"Sn1": {"isomer_shift_mm_per_s": 1.93, "quadrupole_splitting_mm_per_s": 1.22, "Vzz_1e21_V_per_m2": -13.0, "asymmetry": 0.9, "Vzz_axis": "along a"}, "Sn2": {"isomer_shift_mm_per_s": 1.8, "quadrupole_splitting_mm_per_s": -1.85, "Vzz_1e21_V_per_m2": 21.0, "asymmetry": 0.61, "Vzz_axis": "along c"}, "Sn3": {"isomer_shift_mm_per_s": 1.87, "quadrupole_splitting_mm_per_s": 1.13, "Vzz_1e21_V_per_m2": -13.0, "asymmetry": 0.57, "Vzz_axis": "along a"}}, "mean_isomer_shift_mm_per_s": 1.87}, "ground_state": {"method": "r²SCAN", "program": "dft", "energy_above_hull_meV_per_atom": 82, "magnetic_order": "none"}, "notes_on_the_results": {"notes": ["By Löwdin's projections, Sn1's valence shell holds 1.38 s and 2.92 p electrons, of which the p orbital along the axis of Vzz holds 1.13 electrons, and the two across it 0.89 each on average; Sn2's valence shell holds 1.37 s and 3.09 p electrons, of which the p orbital along the axis of Vzz holds 0.84 electrons, and the two across it 1.13 each on average; Sn3's valence shell holds 1.32 s and 2.90 p electrons, of which the p orbital along the axis of Vzz holds 1.14 electrons, and the two across it 0.88 each on average. These counts move charge from anions to cations, so they compare only between sites with like neighbours, and to about 0.03 electron. In our tests such counts followed large changes of a gradient, but not always those of about 10%. In a few test crystals an s electron was worth about +3.6 mm/s of shift, and a p electron −0.4."]}, "run_times": {"this_property": ["r²SCAN single point with electric field gradients (6 atoms, 2,366 k-points): 50 s on 16 vCPUs (Intel Xeon).", "r²SCAN single point with electric field gradients (6 atoms, 1,176 k-points): 2.0 min on 4 vCPUs (Intel Xeon).", "r²SCAN single point (6 atoms, 540 k-points): 72 s on 4 vCPUs (Intel Xeon).", "Together these used 26 vCPU-minutes."]}}